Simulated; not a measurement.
{"formula": "CsAgHgCl4", "space_group": "P2_1/m", "property": "Bader charges", "method": {"name": "r²SCAN+rVV10, with Bader's analysis of the density", "program": "our DFT code", "known_error": "In our tests on over 100 crystals, our DFT code's and VASP's mean charges of an element differed by 0.01 e in the median, and by about 0.3 e at most, in perchlorates, where our DFT code's match a calculation with all the electrons."}, "notes": ["Sites are numbered by element in the order of the structure's list, and are given only where an element's atoms differ by 0.05 e or more.", "A Bader charge is not an oxidation state: in a salt it's usually smaller, and in an alloy it also counts how the atoms share the space.", "Our own script averages the atoms' charges, and gives any maximum of the density on a bond between two like atoms of a non-metal or metalloid to those atoms.", "The values leave out spin–orbit coupling.", "The remaining notes are on the crystal's structure and ground state.", "r²SCAN+rVV10 puts Cu's and Ag's filled d levels too high, so such a compound's gap is typically 1 to 2 eV too narrow, and can close."], "structure": {"cell": {"a": 6.308, "b": 7.189, "c": 9.322, "beta": 104.72}, "sites": [["Cs", "2e", 0.2454, 0.25, 0.0603], ["Ag", "2e", 0.1067, 0.25, 0.4999], ["Hg", "2e", 0.7591, 0.25, 0.6615], ["Cl", "2e", 0.481, 0.25, 0.4288], ["Cl", "2e", 0.6812, 0.25, 0.9085], ["Cl", "4f", 0.0744, -0.001, 0.7126]], "relaxed_in": "r²SCAN+rVV10", "starting_structure": "a calculated one from the Alexandria database"}, "values": {"mean_charges_e": {"Cs": 0.88, "Ag": 0.6, "Hg": 0.85, "Cl": -0.58}, "charges_of_unlike_sites_e": {"Cl1": -0.52, "Cl2": -0.62, "Cl3": -0.59}, "mean_basin_volumes_Å3": {"Cs": 37.7, "Ag": 20.0, "Hg": 22.7, "Cl": 31.0}}, "ground_state": {"method": "r²SCAN+rVV10", "program": "our DFT code", "energy_above_hull_meV_per_atom": 51, "magnetic_order": "none"}, "run_times": {"this_property": ["Our DFT code, r²SCAN+rVV10 single point with Bader charges (14 atoms, 90 k-points): 13 s on 16 vCPUs (Intel Xeon)."]}}